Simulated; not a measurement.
{"formula": "YMgCrS4", "space_group": "Imma", "property": "relaxed structure and formation energy", "method": {"name": "r²SCAN", "program": "dft", "known_error": "On compounds other than oxides and halides in our tests, it missed measured formation enthalpies by 0.06 eV per atom and volumes by 1.6% on average. Its competing phases and elements may have used one too. Put on one zero, their energies agreed within 0.13 meV per atom in nine of ten, but about one magnetic run in fifty ended in another state."}, "notes": ["A learned potential took the relaxation's first steps, and DFT finished it. No distortion of lower symmetry was looked for, except any that an order of spins or orbitals brings, so the crystal may be unstable against one.", "The hull is built from a list of measured and predicted phases of these elements, in the same method. Most of those were relaxed by a learned potential and then loosely by DFT, which in a few left the potential's cell as it was.", "In our tests the cohesive energies of 22 transition metals missed by 0.4 eV per atom on average, and a compound carries its elements' errors in proportion.", "A label such as S1 counts that element's sites, in the structure's order.", "Our list of phases has no other structure of this formula, so none was compared.", "The relaxed crystal is itself among the listed phases, one from the Materials Project.", "Its gap is called direct or indirect in the zone of the magnetic cell, which is twice as large as the crystal's primitive cell and folds its bands.", "r²SCAN can choose the wrong magnetic order, or give one to a crystal that really has none."], "caution": "Some of these results are doubtful; see the notes after them.", "values": {"formation_energy_eV_per_atom": -1.649, "energy_above_hull_meV_per_atom": 74, "cohesive_energy_eV_per_atom": 4.67, "band_gap_eV": 1.62, "gap_is_direct": false, "least_direct_gap_eV": 1.89, "density_g_per_cm3": 3.21, "volume_Å3_per_atom": 21.71, "magnetic_order": "antiferromagnetic", "kind_of_order_is_decided_in_this_method": true, "net_moment_μB_per_formula_unit": 0.0, "dimensions_of_bonding": 3, "is_polar": false, "nearest_neighbours_Å": {"Mg–S": 2.42, "Cr–S": 2.45, "Y–S": 2.68}, "neighbours": {"Y": "6 S (4 at 2.68 and 2 at 2.72 Å) [YS₆ octahedron, angles 82 to 98°]", "Mg": "4 S (2 at 2.42 and 2 at 2.52 Å) [MgS₄ tetrahedron, angles 101 to 117°]", "Cr": "6 S (2 at 2.45 and 4 at 2.50 Å) [CrS₆ octahedron, angles 83 to 97°]", "S1": "2 Cr at 2.50 Å, 1 Mg at 2.52 Å and 1 Y at 2.72 Å", "S2": "1 Mg at 2.42 Å, 1 Cr at 2.45 Å and 2 Y at 2.68 Å"}, "shortest_distances_of_other_pairs_Å": {"Cr–Cr": 3.73, "Y–Cr": 3.77, "Y–Y": 3.82}, "lowest_mixture_of_other_formulas": [{"formula": "MgCr2S4", "space_group": "Fd-3m", "share_of_atoms": 0.5, "formation_energy_eV_per_atom": -1.248, "structure_is_from": "the Materials Project"}, {"formula": "Y2S3", "space_group": "Ia-3", "share_of_atoms": 0.357, "formation_energy_eV_per_atom": -2.408, "structure_is_by_analogy": true}, {"formula": "MgS", "space_group": "Fm-3m", "share_of_atoms": 0.143, "formation_energy_eV_per_atom": -1.677, "structure_is_from": "the Materials Project"}], "energy_above_that_mixture_meV_per_atom": 74}, "structure": {"cell": {"a": 7.458, "b": 7.632, "c": 10.681}, "sites": [["Y", "4a", 0, 0, 0], ["Mg", "4e", 0, 0.25, 0.623], ["Cr", "4c", 0.25, 0.25, 0.25], ["S", "8h", 0, 0.0321, 0.2538], ["S", "8i", 0.2499, 0.25, 0.0209]], "relaxed_in": "r²SCAN", "before_relaxation": {"source": "a calculated one from the Materials Project", "space_group": "Imma", "cell": {"a": 7.503, "b": 7.652, "c": 10.687}, "sites": [["Y", "4a", 0, 0, 0], ["Mg", "4e", 0, 0.25, 0.6237], ["Cr", "4c", 0.25, 0.25, 0.25], ["S", "8h", 0, 0.0345, 0.2544], ["S", "8i", 0.25, 0.25, 0.0206]]}}, "notes_on_the_results": {"notes": ["Through its 6 S, Y shares edges with 2 Y and 4 Cr, and corners with 6 Mg. Through its 4 S, Mg shares corners with 6 Y and 6 Cr. Through its 6 S, Cr shares edges with 4 Y and 2 Cr, and corners with 6 Mg.", "The formation energy is relative to hcp Y (ferromagnetic in r²SCAN, unlike the real metal; the moments lower that metal by about 40 meV per Y atom), hcp Mg, antiferromagnetic bcc Cr and orthorhombic S₈.", "The Y₂S₃ in the mixture lies 9 meV per atom below a measured form, which is in space group P2_1/m (COD 4030479).", "Without a U, the gap in r²SCAN of a compound with moments on an open d shell can be several times too narrow."]}, "run_times": {"relaxation_and_ground_state": ["The learned potential PET-OMat, first guess at the structure, which DFT may not use (14 atoms): 9 s on 4 vCPUs (AMD EPYC).", "r²SCAN single point, 7 runs (14 atoms): from 10 s (3×3×3 k-mesh, light settings) to 18 s (4×4×4 k-mesh, spin-polarised, light settings) on 4 vCPUs (AMD EPYC), summing to 97 s.", "r²SCAN single point, 8 runs (spin-polarised): from 8 s (14 atoms, 5×5×5 k-mesh) to 24 s (28 atoms, 64 k-points) on 16 vCPUs (AMD EPYC), summing to 1.9 min.", "r²SCAN relaxation (14 atoms, 3×3×3 k-mesh, spin-polarised, 5 steps): 8 s on 16 vCPUs (AMD EPYC).", "r²SCAN single point with band energies, 5 runs (28 atoms, 64 k-points, spin-polarised): from 22 s (bands at 7 k-points) to 45 s (bands at 42 k-points) on 16 vCPUs (AMD EPYC), summing to 2.7 min.", "Together these used 83 vCPU-minutes."]}}